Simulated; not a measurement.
{"formula": "InGa3O6", "space_group": "Cm", "property": "doping limits", "method": {"name": "r²SCAN supercells of the charged native defects, at one k-point, corrected for their size, and set against HSE06's band edges", "program": "VASP 6.6.1, with our DFT code for the band edges and the permittivity, and pydefect 0.10.1 for the correction", "known_error": "Where two crystals' limits differed by 0.75 eV or more, the one with the lower value had reached the higher measured carrier density in 26 of 26 p-type pairs, mostly against three oxides, and 36 of 47 n-type ones, and in wide gaps the limits can be too hopeful by 0.7 eV or more."}, "notes": ["The limits are from vacancies of In, Ga and O; interstitial In, Ga and O; the antisites O on Ga, O on In, Ga on O, In on O, Ga on In and In on Ga. Of the sites of O, only three were calculated. Net charges are in brackets, with any spin. With its electrons paired, each is taken at its usual charges, or, if it has none, at growing charges of both signs, up to one that is too great for it, and beyond 4 only as far as its ions' full charges lead. Unpaired electrons are tried where one of those states has a level for them. A listed state needn't be the defect's stable one anywhere in the gap, and at a high charge may include carriers that the host traps beside it. The supercell has 90 atoms, and its images lie 9.5 Å apart. There, at one mean-value k-point, away from Γ, VASP relaxed 138 defect structures with PBEsol, and then, with r²SCAN, each defect's best at each charge that it held. A relaxation stops, often at its first step in the second functional, once it is predicted to gain under 4 meV more in the first or 8 meV in the second, and that gain is counted. One that runs out of steps may have up to 50 meV left. The size correction (after Kumagai and Oba) uses a static permittivity of 10.1 to 19.0 by axis.", "A limit is the Fermi level at which the first of these native defects costs nothing, and says nothing of whether a dopant dissolves or is shallow.", "The remaining notes are on the crystal's structure and ground state.", "The gap of an oxide of Zn, Cd, In or tetravalent Sn in r²SCAN is often half the real one."], "caution": "Some of these results are doubtful; see the notes after them.", "structure": {"cell": {"a": 11.506, "b": 3.174, "c": 6.763, "beta": 109.02}, "sites": [["In", "2a", 0, 0, 0], ["Ga", "2a", 0.2506, 0, 0.656], ["Ga", "2a", 0.4943, 0, 0.5226], ["Ga", "2a", 0.7876, 0, 0.2452], ["O", "2a", 0.3602, 0, 0.9164], ["O", "2a", 0.3065, 0, 0.4133], ["O", "2a", 0.6669, 0, 0.5822], ["O", "2a", 0.6329, 0, 0.074], ["O", "2a", 0.9572, 0, 0.291], ["O", "2a", 0.9924, 0, 0.6826]], "relaxed_in": "r²SCAN", "starting_structure": "a calculated one from the Alexandria database"}, "values": {"host_band_gap_eV": 3.35, "p_type_limit_above_valence_band_eV": null, "n_type_limit_below_conduction_band_eV": -0.66, "growth_for_these_limits": "the best for each doping"}, "ground_state": {"method": "r²SCAN", "program": "our DFT code", "energy_above_hull_meV_per_atom": 96, "magnetic_order": "none"}, "notes_on_the_results": {"notes": ["The perfect crystal gains by a distortion that a defect or a carrier set off in another calculation, so it is probably unstable at 0 K, and these numbers are for the undistorted form.", "Aligned by the mean electrostatic potential, HSE06's valence-band top lies 0.72 eV below r²SCAN's, and its conduction-band bottom 0.29 eV above r²SCAN's, whose gap is 2.33 eV with the supercell's settings. The chemical potentials are bounded by the crystal's competing phases, calculated in our DFT code with r²SCAN at 0 K, and by O₂ at 1000 K and 1 bar, with free energies from CODATA and the NIST-JANAF tables. Any lower form of its own formula is ignored. These energies put the crystal 96 meV per atom above its competing phases of other formulas, so it is taken as level with them, which narrows the chemical potentials' range or fixes them. No growth is in equilibrium with so unstable a crystal. Its own atoms' chemical potentials are on average 0.10 eV higher than those that are used, and one element's may be many times that, which could shift a limit either way.", "p-type limit: not settled, since the whole cell rearranged around interstitial In (3+) and one form of Ga on O (5+), which might pin first. The structures that did settle put it at 1.53 eV or more, counted from the valence-band top into the gap. With the Fermi level at that value, interstitial Ga (3+) costs nothing. This is with chemical potentials, counted from the elements at 0 K, of −2.99 eV for In, −3.57 eV for Ga and −1.10 eV for O, in equilibrium with O₂ gas at 1000 K and 1 bar, solid Ga₂O₃ from the Materials Project and solid InGaO₃ from the Materials Project.", "In that growth, with the Fermi level at the valence-band top, the formation energies, in the order in which the donors would pin it, are −4.58 eV for interstitial Ga (3+), −2.60 eV for the O vacancy (2+), −5.10 eV for In on O (5+), −4.82 eV for Ga on O (5+), −3.58 eV for In on O (4+, spin 1/2), −2.81 eV for Ga on O (4+, spin 1/2), −2.05 eV for In on O (3+), −1.30 eV for Ga on O (3+), 4.49 eV for O on Ga (+) and 4.99 eV for Ga on O (+). For interstitial In (+), O on In (+) and a lower form of Ga on O (3+) there is only a rough estimate from PBEsol, by which each would pin the Fermi level later. Interstitial Ga (3+) has 6 O at 1.93 to 2.12 Å, and one Ga atom has moved 0.9 Å away from it.", "n-type limit: −0.66 eV, counted from the conduction-band bottom into the gap, and so inside the band. Only with the Fermi level there would interstitial O (2−) cost nothing. This is with chemical potentials, counted from the elements at 0 K, of 0.00 eV for In, −0.58 eV for Ga and −3.09 eV for O, in equilibrium with elemental In, solid Ga₂O₃ from the Materials Project and solid InGaO₃ from the Materials Project.", "In that growth, with the Fermi level at the conduction-band bottom, the formation energies, in the order in which the acceptors would pin it, are 1.33 eV for interstitial O (2−), 2.33 eV for the Ga vacancy (3−), 3.67 eV for the In vacancy (3−), 5.70 eV for O on Ga (4−, spin 1/2), 5.09 eV for Ga on O (3−), 4.13 eV for the Ga vacancy (2−, spin 1/2), 6.22 eV for O on Ga (3−), 6.84 eV for O on In (3−), 5.19 eV for the In vacancy (2−, spin 1/2), 2.73 eV for interstitial O (−, spin 1/2), 7.36 eV for O on Ga (2−, spin 1/2), 8.85 eV for O on Ga (−) and 10.07 eV for O on In (−). For a lower form of O on Ga (3−), O on Ga (5−), a lower form of O on In (3−), O on In (2−) and Ga on O (−) there is only a rough estimate from PBEsol, by which each would pin the Fermi level later. Interstitial O (2−) has 3 Ga at 1.82 to 1.92 Å, and one O atom has moved 0.9 Å away from it.", "HSE06 often falls short in a gap this wide. DD-RSH-CAM, a hybrid whose exact exchange follows the crystal's screening in r²SCAN, puts the band edges 4.7 eV apart, by our DFT code and without spin–orbit coupling. In oxides that is often 0.5 eV or more too wide. With its edges in place of HSE06's, the same defects would give an n-type limit of −0.38 eV. In our tests on four oxides and nitrides, published n-type limits lay within about 0.2 eV of DD-RSH-CAM's, and three p-type ones between the two hybrids'.", "O on Ga (3+), O on Ga (2+), O on In (3+) and O on In (2+) are left out, since each doesn't hold that charge here, and takes electrons from the valence band or from distant atoms. Interstitial Ga (+), Ga on O (2+), In on O (+), O on In (5−), O on In (4−), Ga on O (2−), Ga on In (2−), Ga on In (−), In on O (−), In on Ga (2−) and In on Ga (−) are left out, since each doesn't hold that charge here, and gives electrons to the conduction band or to distant atoms. Whether a defect holds a charge was tested only in PBEsol or r²SCAN, so a state that is left out might be held with the Fermi level between r²SCAN's band edge and HSE06's. The n-type limit lies beyond r²SCAN's own band edge, so such a state could pin the Fermi level sooner.", "The remaining notes are on the crystal's structure and ground state.", "The crystal's relaxation moved far from the starting structure."]}, "run_times": {"this_property": ["Our DFT code, r²SCAN single point (10 atoms, 96 k-points): 8 s on 4 vCPUs (AMD EPYC).", "Our DFT code, HSE06 single point with band energies (10 atoms, 96 k-points, bands at 3 k-points): 15 min on 16 vCPUs (AMD EPYC).", "Our DFT code, r²SCAN single point with band energies (10 atoms, 225 k-points, bands at 4 k-points): 11 s on 4 vCPUs (AMD EPYC).", "Our DFT code, r²SCAN DFPT Γ-point phonons, permittivity and Born charges with their ground state (10 atoms, 135 k-points, further k-points of its own for the field's response): 41 s on 16 vCPUs (AMD EPYC).", "pydefect, finite-size charge corrections, 164 runs: 2 to 4 s each on 4 vCPUs, summing to 7.3 min.", "Our DFT code, r²SCAN DFPT permittivity and Born charges with their ground state (10 atoms, 135 k-points, further k-points of its own for the field's response): 26 s on 16 vCPUs (AMD EPYC).", "Our DFT code, RPA@r²SCAN dielectric matrix at one q-point with its ground state (10 atoms, 9 k-points, 1,048 empty bands, 150 eV screening cutoff): 21 s on 16 vCPUs (AMD EPYC).", "Our DFT code, DD-RSH-CAM single point (10 atoms, 96 k-points): 23 min on 16 vCPUs (AMD EPYC).", "Our DFT code, DD-RSH-CAM's screened stand-in single point with band energies (10 atoms, 96 k-points, bands at 3 k-points): 26 min on 16 vCPUs (AMD EPYC).", "Its runs, timed or not, include those on the perfect crystal, and any on an element, but not those behind its hull of competing phases."]}}